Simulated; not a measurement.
{"conductor": "Mo (bcc)", "boundary": "Σ33 (118)[1-10] symmetric tilt boundary", "disorientation_deg": 20.1, "series": ["The resistance of grain boundaries in Mo (bcc): symmetric tilt about [1-10]", "The resistance of the Σ33 (118)[1-10] symmetric tilt boundary in cubic conductors"], "method": "Landauer transmission at zero bias between two semi-infinite perfect crystals, from plane-wave PAW DFT in our DFT code, in r²SCAN, PBEsol and LAK (the meta-GGA of Lebeda, Aschebrock and Kümmel), all on one structure. The junction's potential comes from a slab of 126 atoms, with about 15 Å or more of each crystal, k-points that span 38 Å or more, a Gaussian smearing of 0.1 eV and no search for lower electronic states. The program then solved that slab again with Fermi–Dirac occupations at 300 K, on k-points that it chose for an error of 1% in the resistance (400 inequivalent ones in r²SCAN, where the table of runs counts the first run's). Each crystal's potential comes from a bulk run of its own. The plane waves fade out smoothly around 450 eV in r²SCAN, 300 eV in PBEsol and 570 eV in LAK. The conductance per area, G, is averaged over the electrons' energies at 300 K, with the atoms at rest, and is summed over 668 inequivalent k-points in r²SCAN, which the program refined. With G₁ and G₂ the perfect crystals' ballistic conductances, the specific resistance is 1/G − (1/G₁ + 1/G₂)/2, a formula that takes the arriving electrons' directions to be randomised. 1 fΩ m² is 10⁻¹⁵ Ω m².", "structure_found_by": "The clean boundary is flat, ordered and at 0 K. 1,248 trials on interatomic potentials, ranked by the learned potential PET-MAD, proposed its forms. r²SCAN relaxed the best in a periodic bicrystal, whose boundaries are about 13 Å apart, and this is the lowest that ended soundly, or the simplest that ties with it. It was then set between two perfect crystals at r²SCAN's lattice, which were held at the offset of that bicrystal's grains, and r²SCAN relaxed the 19 Å between them again, in a slab with about 7 Å or more of each.", "tests": "On 15 ordered grain boundaries in 11 conductors, 25 Å of each crystal in the slab changed the resistance by at most 0.5%. Relaxing a region about 10 Å thicker around each of those boundaries changed its resistance by at most 2%. As a second code, SIESTA with TBtrans repeated 200 of our smaller ordered boundaries in PBEsol, on the same structures and by the same formula. Of those, 95 had a guest, and 183 were drawn at random. It gave no result on 2 more. Our DFT code's whole resistance differed from SIESTA's by a median 1.3%, and by at most 20%.", "lab_check": "This method missed its lab check. As a share of what measured polycrystals show for each boundary crossed, which is itself uncertain by up to twofold, the median resistance of clean coincidence boundaries was about 90% in Al, 20% in Cu and 20% in Ni. Against less certain measurements it was about 50% in Au and 80% in Mo. Aluminium's coherent twin resisted 9 times as much as in its one measurement, in each of two programs. Earlier studies by this method missed too, as real boundaries in bulk metals resisted more than the calculated ones.", "doubts": ["Some of these results are doubtful; see the notes after them."], "results": {"r²SCAN": {"specific_resistance_fOhm_m2": 0.714, "conductance_per_fOhm_m2": 0.6571, "perfect_crystal's_ballistic_conductance_per_fOhm_m2": 1.24, "percent_of_channels_reflected": 46.9, "program's_estimate_of_the_k_sum's_error_in_the_conductance_percent": 0.8}, "PBEsol": {"specific_resistance_fOhm_m2": 0.694, "conductance_per_fOhm_m2": 0.6776, "perfect_crystal's_ballistic_conductance_per_fOhm_m2": 1.28, "percent_of_channels_reflected": 47.0, "program's_estimate_of_the_k_sum's_error_in_the_conductance_percent": 0.7}, "LAK": {"specific_resistance_fOhm_m2": 0.744, "conductance_per_fOhm_m2": 0.632, "perfect_crystal's_ballistic_conductance_per_fOhm_m2": 1.19, "percent_of_channels_reflected": 47.0, "program's_estimate_of_the_k_sum's_error_in_the_conductance_percent": 0.7}}, "range_across_methods_as_percent_of_their_mean": 7.0, "resistivity_that_one_such_boundary_across_a_line_every_10_nm_would_add_uOhm_cm": {"r²SCAN": 7.14, "PBEsol": 6.94, "LAK": 7.44}, "copper_calculated_likewise": {"boundary": "Σ5 (210)[001] symmetric tilt boundary", "specific_resistance_fOhm_m2": {"r²SCAN": 0.142, "PBEsol": 0.14, "LAK": 0.146}, "this_boundary's_over_that": {"r²SCAN": 5.0, "PBEsol": 5.0, "LAK": 5.1}}, "the_boundary": {"about": "In r²SCAN, for the clean boundary in the periodic bicrystal. A bond joins atoms within 3.8 Å. An atom is disturbed if its neighbours lie, as a root mean square, over a tenth of the shortest bond from their places in either grain.", "lattice_constants_A": [3.151, 3.151, 3.151], "energy_J_m2": 1.986, "excess_volume_A3_per_A2": 0.12, "repeat's_area_A2": 40.3, "the_boundary's_plane_is": "a glide plane", "disturbed_atoms_per_nm2": 29.8, "net_bonds_missing_per_nm2": 5.0, "shortest_distances_A": {"bicrystal": {"Mo–Mo": 2.43}, "bulk": {"Mo–Mo": 2.73}}}, "its_electrons": {"method": "r²SCAN", "percent_reflected_at_0.15_eV_below_the_Fermi_level_at_it_and_0.15_eV_above": [45, 47, 49], "least_and_most_Bader_charge_e": {"between_the_crystals": {"Mo": [-0.15, 0.08]}, "in_the_lower_crystal": {"Mo": 0.0}}}, "structure": {"repeat_in_the_plane_A": [[4.4559, 0.0, 0.0], [2.2279, 9.0499, 0.0]], "lower_crystal": {"fills_the_heights_below_A": 3.185, "vectors_A": [[-4.4559, 0.0, 0.0], [-2.2279, -9.0499, 0.0], [2.2279, 2.1939, 0.3878]], "atoms_A": [["Mo", 1.671, 1.162, 6.094]]}, "atoms_between_A": [["Mo", 3.898, 3.902, 3.381], ["Mo", 1.672, 6.097, 3.764], ["Mo", 3.898, 8.294, 4.153], ["Mo", 3.897, 1.44, 4.537], ["Mo", 1.674, 3.632, 4.934], ["Mo", 3.904, 5.827, 5.308], ["Mo", 6.123, 8.019, 5.714], ["Mo", 1.666, 1.165, 6.09], ["Mo", 3.905, 3.356, 6.492], ["Mo", 1.677, 5.552, 6.868], ["Mo", 3.89, 7.743, 7.263], ["Mo", 3.891, 0.891, 7.631], ["Mo", 1.69, 3.077, 8.039], ["Mo", 3.917, 5.28, 8.4], ["Mo", 6.088, 7.467, 8.817], ["Mo", 1.633, 0.62, 9.175], ["Mo", 3.973, 2.81, 9.588], ["Mo", 1.763, 5.027, 9.958], ["Mo", 3.777, 7.207, 10.362], ["Mo", 3.721, 0.385, 10.692], ["Mo", 1.884, 2.577, 11.186], ["Mo", 4.212, 4.721, 11.43], ["Mo", 5.708, 7.05, 12.061], ["Mo", 1.204, 0.03, 12.166], ["Mo", 2.325, 4.559, 12.943], ["Mo", 4.604, 2.526, 13.055], ["Mo", 3.093, 0.204, 13.678], ["Mo", 2.993, 7.105, 13.925], ["Mo", 4.839, 4.916, 14.416], ["Mo", 2.666, 2.687, 14.749], ["Mo", 0.647, 0.507, 15.152], ["Mo", 5.085, 7.34, 15.521], ["Mo", 2.748, 5.151, 15.934], ["Mo", 4.976, 2.948, 16.293], ["Mo", 2.803, 0.76, 16.709], ["Mo", 2.804, 7.608, 17.07], ["Mo", 5.006, 5.421, 17.478], ["Mo", 2.776, 3.224, 17.846], ["Mo", 0.564, 1.033, 18.241], ["Mo", 5.02, 7.887, 18.617], ["Mo", 2.781, 5.696, 19.02], ["Mo", 5.009, 3.5, 19.395], ["Mo", 2.79, 1.308, 19.801], ["Mo", 2.788, 8.163, 20.175], ["Mo", 5.012, 5.971, 20.572], ["Mo", 2.785, 3.775, 20.956], ["Mo", 0.559, 1.579, 21.346], ["Mo", 5.013, 8.433, 21.728]], "upper_crystal": {"fills_the_heights_above_A": 21.924, "vectors_A": [[4.4559, 0.0, 0.0], [2.2279, 9.0499, 0.0], [-2.2279, -2.1939, 0.3878]], "atoms_A": [["Mo", 5.013, 7.888, 18.628]]}}, "notes_on_the_results": {"doubts": ["In PBEsol: the program didn't reach its target for the k-points."]}, "run_times": ["r²SCAN relaxation between two leads, in our DFT code (84 atoms): 12 s on one H200.", "r²SCAN transmission in our DFT code (126 atoms): 1,664 s on one H200.", "PBEsol transmission in our DFT code (126 atoms): 240 s on one H100.", "LAK transmission in our DFT code (126 atoms): 3,532 s on one H200."]}